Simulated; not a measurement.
{"kind": "the pinning of a ferroelectric domain wall by a point defect", "material": "AlN", "phase": "wurtzite (P6₃mc), whose non-polar parent has flat hexagonal layers. That phase is assumed, and needn't be the stable one, nor switch in practice", "condition": "on its own relaxed lattice", "wall": "180° wall on (11-20), the armchair inversion boundary", "defect": "Ga in place of Al, neutral", "site": "at (0.333, 0.667, 0) of the non-polar parent's cell", "method": "Plane-wave PAW DFT at 0 K, with no applied field and no zero-point energy, in our DFT code, whose builds are named with the runs below. The main method is r²SCAN+rVV10, on whose forces the structures were relaxed. The periodic cell has 240 sites and two walls, and is 23 Å long. Its vectors are held at the clean cell's, midway through a step. The defect repeats every 9.9 Å along the wall, one to 107 Å², and every energy is for that area. One wall was put at 6 places, 1.6 Å apart. At each, the defect began on its own site, wherever the switching had carried that, and its diffusion wasn't searched. Deep in a domain the defect lies 7.0 Å or more from either wall. Each time DFT relaxed it, the learned potential PET-MAD then relaxed 11 shaken copies, and DFT tried the lowest other forms that it found, and those from the wall's other places, if any. A wall's stated distance leaves out any slide or lean of under a fifth of a step. At its lowest place, the host's moves and any empty site count from a clean cell whose wall lies only about there, which can shift them by 0.1 Å or more. A climbing elastic band joins each place to the next. It began on the clean wall's path, and on another too where PET-MAD found a lower one from other orders of the moving rows. The wall was held flat, so that all the rows of atoms in one plane reverse together, and PET-MAD proposed the band's steps. A wall that moves row by row meets lower barriers. The values in r²SCAN, PBEsol, LDA and HSE06 are single points on the main method's structures, stretched to each one's own lattice, which tend to agree better than separate relaxations would. Our DFT code's energies are on a shifted 2×2×1 k-mesh, at a cutoff of 540 eV (510 in HSE06). Its search for lower electronic states was on for each of those points, which were closed shells, without spin.", "numerical_checks": "For 55 cases in AlN, GaN and ZnO, a cell of 1.5 or 2 times the area, with longer columns, changed 54 bindings by 0.012 eV on average (7% of their mean size, and 0.15 eV at most, though some under 0.04 eV rose by half or more), and one by 0.22 eV, or 46% (GaN's N vacancy with a charge of +3, which took another form in the wider cell). But the barrier through the defect, less the clean wall's, fell in 46 of the 47 that have one, on average by about 100% of its mean size, and in nine enough to change its sign. For three defects in PbTiO₃, at 2.25 times the area, those two changes were 27% and 87%. For six at HfO₂'s Pbca wall, at twice the area, they were 7% and 104%, and for a charged vacancy the second changed sign. At another of HfO₂'s (010) walls three bindings fell by 8 to 38%, most for a charged vacancy that had held the wall partway through a step. So barriers, and such bindings, hold only for the cell that is named. Other walls of fluorites, and the niobates, hadn't been compared so. In 16 cases VASP's bindings on the same structures differed by 4% on average. Three times as many shaken copies changed none of 15 defects in AlN, HfO₂ and PbTiO₃ by over 1 meV, but shakes can miss a lower form altogether. Only fluorites can have had such starts, and the method says if they did. ", "series": ["The 180° wall on (11-20), the armchair inversion boundary, in AlN, on its own relaxed lattice, with a defect at (0.333, 0.667, 0) of the non-polar parent's cell, in a supercell of 240 sites, changing the defect"], "lab_check": "No measured barrier or binding energy was found, nor any directly measured wall energy, so those are unchecked. The main method met five of six marks on walls' structure and gap, which were set beforehand. At GaN's (10-10) wall one domain's Ga layers lie 7.5 pm along c from the other's N layers, against a measured 8 ± 1 (7% less), and the wall expands by 4.7 pm, against 0 ± 4, which is the miss (1.7% of the planes' spacing; Labat et al., doi:10.1021/acsnano.5b03857). That plane is lower than (11-20), as is seen. The gap there is unchanged within 0.4%, where luminescence suggests a fall of 0.55% (arXiv:1607.04036). That met its mark only barely, so small changes of a gap shouldn't be trusted. In GaN with 31% Sc, the steps between facing columns are 2% larger for the metals, and 15% smaller for N, than those imaged in a film that its authors modelled at that share (arXiv:2312.08645).", "frame": "The wall lies in the xy plane, with the domain A above it and B below, and a step moves it upwards, so that B grows. From the non-polar parent, A's cations are shifted against its anions towards +x, and B's towards −x, and at a 90° wall both towards +z as well. A row is a line of atoms along x.", "meanings": "The binding energy is how far the lowest of the wall's places lies below the defect deep in the domain that it prefers. It's about zero or negative for a defect that repels the wall. The highest climb is the largest rise from any place to a later one as the wall passes, where steps beyond those calculated are taken to have the clean barrier.", "binding_energy_eV": {"r²SCAN+rVV10": 0.002, "r²SCAN": 0.002, "PBEsol": 0.001, "LDA": 0.001, "HSE06": 0.002}, "energy_deep_in_B_less_that_deep_in_A_eV": {"r²SCAN+rVV10": 0.0, "r²SCAN": 0.0, "PBEsol": 0.0, "LDA": 0.0, "HSE06": 0.0}, "clean_wall's_barrier_eV": {"r²SCAN+rVV10": 2.042, "r²SCAN": 2.048, "PBEsol": 1.873, "LDA": 1.946, "HSE06": 2.017}, "barrier_of_the_step_through_the_defect_upwards_and_downwards_eV": {"r²SCAN+rVV10": [2.046, 2.046], "r²SCAN": [2.054, 2.054], "PBEsol": [1.877, 1.877], "LDA": [1.951, 1.951], "HSE06": [2.024, 2.024]}, "highest_climb_to_pass_the_defect_upwards_and_downwards_eV": {"r²SCAN+rVV10": [2.163, 2.163], "r²SCAN": [2.168, 2.168], "PBEsol": [1.979, 1.979], "LDA": [2.054, 2.054], "HSE06": [2.13, 2.13]}, "agreement": "Every method puts the defect's binding energy to the wall within 0.02 of zero. Every method puts the barrier of the step through the defect, as the mean of its two directions, less the clean wall's within 0.02 of zero. The methods agree on the sign of the highest climb to pass the defect, in the harder direction, less the clean wall's barrier, and span 12% of the largest value.", "as_the_wall_passes": {"states": ["defect deep in A", "wall 3.9 Å below the defect", "top of band 1", "wall 2.3 Å below the defect", "top of band 2", "wall 0.8 Å below the defect", "top of band 3", "wall 0.8 Å above the defect", "top of band 4", "wall 2.3 Å above the defect", "top of band 5", "wall 3.9 Å above the defect", "defect deep in B"], "energies_eV": {"r²SCAN+rVV10": [0.0, -0.002, 2.081, 0.041, 2.161, 0.079, 2.126, 0.079, 2.124, 0.041, 2.07, -0.002, 0.0], "r²SCAN": [0.0, -0.002, 2.087, 0.04, 2.166, 0.079, 2.133, 0.079, 2.13, 0.04, 2.075, -0.002, 0.0], "PBEsol": [0.0, -0.001, 1.908, 0.036, 1.978, 0.067, 1.945, 0.068, 1.943, 0.037, 1.899, -0.001, 0.0], "LDA": [0.0, -0.001, 1.981, 0.037, 2.053, 0.073, 2.024, 0.073, 2.021, 0.037, 1.972, -0.001, 0.0], "HSE06": [0.0, -0.002, 2.052, 0.037, 2.128, 0.074, 2.099, 0.074, 2.093, 0.037, 2.042, -0.002, 0.0]}}, "in_r²SCAN+rVV10": {"clean_wall_energy_mJ_per_m2": 299, "single_domain": {"lattice_Å": {"a": 3.104, "c": 4.973}, "change_of_polarisation_as_the_wall_passes_by_Berry_phases_µC_per_cm2": 269.7}, "deep_in_A": {"Ga in place of Al": {"distances_to_the_nearest_counter_ions_Å": [1.94, 1.94, 1.94, 1.95, 3.08], "Bader_charge": 1.66}, "furthest_move_of_a_host_atom": "N, by 0.06 Å"}, "deep_in_B": {"Ga in place of Al": {"distances_to_the_nearest_counter_ions_Å": [1.94, 1.94, 1.94, 1.95, 3.08], "Bader_charge": 1.66}, "furthest_move_of_a_host_atom": "N, by 0.06 Å"}, "at_the_lowest_of_the_wall's_places": {"Ga in place of Al": {"distances_to_the_nearest_counter_ions_Å": [1.94, 1.94, 1.94, 1.95, 3.08], "Bader_charge": 1.66}, "furthest_move_of_a_host_atom": "N, by 0.06 Å"}}, "from_the_last_filled_level_to_the_first_empty_one_on_the_k-mesh_deep_in_A_deep_in_B_and_at_the_lowest_place_eV": {"r²SCAN+rVV10": [5.42, 5.42, 5.41], "HSE06": [6.18, 6.19, 6.18], "with_the_walls_and_no_defect": {"r²SCAN+rVV10": 5.43, "HSE06": 6.19}}, "structure_in_r²SCAN+rVV10": {"about": "The atoms within 3.9 Å of the defect at the lowest of the wall's places, in Å from it.", "atoms": ["Ga 0.000 0.000 0.000", "N -0.613 -0.919 1.590", "N -0.613 1.837 -0.002", "N -0.617 -0.923 -1.592", "N 1.949 -0.002 -0.003", "Al 2.490 -0.901 1.557", "Al 2.491 1.799 0.000", "Al 2.494 -0.904 -1.565", "N -3.081 -0.002 -0.002", "Al -2.504 1.796 0.000", "Al -2.505 -0.899 1.555", "Al -2.501 -0.901 -1.561", "Al -0.018 0.020 -3.089", "Al -0.008 2.695 1.556", "Al -0.007 -0.001 3.113", "Al -0.008 -2.697 1.555", "Al -0.004 -2.694 -1.562", "Al -0.004 2.697 -1.562", "N -0.588 1.784 -3.085", "N 1.897 0.006 -3.086", "N 1.887 -2.685 -1.553", "N -0.595 -3.583 -0.002", "N -0.596 1.791 3.103", "N 1.890 2.687 1.550", "N 1.890 -0.002 3.103", "N 1.887 2.691 -1.552", "N 1.890 -2.689 1.552"]}, "run_times": ["r²SCAN+rVV10 relaxation of the unit cell in our DFT code, with starts or steps proposed by the learned potential PET-MAD, and its Berry phases (4 atoms): 26 s on 8 vCPUs (AMD EPYC).", "r²SCAN+rVV10 relaxations and elastic bands of a clean wall in our DFT code, with starts or steps proposed by the learned potential PET-MAD (60 atoms): 322 s on 8 vCPUs (AMD EPYC).", "r²SCAN+rVV10 single points in our DFT code, with a search for lower electronic states (60 atoms): 61 s on 8 vCPUs (AMD EPYC).", "r²SCAN+rVV10 relaxations and elastic bands of the clean wall in the defect's cell, in our DFT code, with starts or steps proposed by the learned potential PET-MAD (240 atoms): 3,493 s on 16 vCPUs (AMD EPYC).", "r²SCAN+rVV10 relaxations of the defect with the wall at one place, in our DFT code, with starts or steps proposed by the learned potential PET-MAD, 8 runs (240 atoms): 126 to 243 s each on 16 vCPUs (AMD EPYC).", "r²SCAN+rVV10 relaxations in our DFT code, where the defect's forms at the wall's places differed, from each other's: 7 s on 16 vCPUs (AMD EPYC).", "r²SCAN+rVV10 elastic bands of one step of the wall, in our DFT code, with starts or steps proposed by the learned potential PET-MAD, 5 runs (240 atoms): 829 to 1,111 s each on 16 vCPUs (AMD EPYC, Intel Xeon).", "r²SCAN+rVV10 single points in our DFT code, with a search for lower electronic states, 2 runs (240 atoms): 378 to 637 s each on 16 vCPUs (AMD EPYC).", "r²SCAN relaxation of the unit cell in our DFT code, with starts or steps proposed by the learned potential PET-MAD, and its Berry phases (4 atoms): 22 s on 8 vCPUs (AMD EPYC).", "r²SCAN single points in our DFT code, with a search for lower electronic states, 2 runs (240 atoms): 471 to 807 s each on 16 vCPUs (AMD EPYC, Intel Xeon).", "PBEsol relaxation of the unit cell in our DFT code, with starts or steps proposed by the learned potential PET-MAD, and its Berry phases (4 atoms): 20 s on 8 vCPUs (AMD EPYC).", "PBEsol single points in our DFT code, with a search for lower electronic states, 2 runs (240 atoms): 165 to 345 s each on 16 vCPUs (AMD EPYC, Intel Xeon).", "LDA relaxation of the unit cell in our DFT code, with starts or steps proposed by the learned potential PET-MAD, and its Berry phases (4 atoms): 17 s on 8 vCPUs (AMD EPYC).", "LDA single points in our DFT code, with a search for lower electronic states, 2 runs (240 atoms): 189 to 357 s each on 16 vCPUs (AMD EPYC).", "HSE06 relaxation of the unit cell in our DFT code, with starts or steps proposed by the learned potential PET-MAD (4 atoms): 19 s on 8 vCPUs (AMD EPYC).", "HSE06 single points in our DFT code, with a search for lower electronic states, 2 runs (240 atoms): 85 to 160 s each on one H200."]}